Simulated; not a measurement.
{"formula": "RhF3", "space_group": "Pnma", "property": "band gap under pressure", "method": {"name": "r²SCAN, from cells of slightly less and more volume with the shape and atoms relaxed, at 0 K", "program": "dft", "known_error": "In our tests of r²SCAN on nine mostly stiff crystals without moments, the gap's dE/d ln V was on average 1.0 eV from the measured one and its dE/dP 7 meV per GPa, though a soft crystal's error per GPa can be many times that."}, "notes": ["The remaining notes are on the crystal's structure and ground state.", "In our tests on compounds of Rh, Ir, Pd, Pt or Au with oxygen or a halogen, the gap in r²SCAN was typically 30 to 50% narrower than HSE06's, which may itself be too wide."], "structure": {"cell": {"a": 5.337, "b": 7.332, "c": 4.942}, "sites": [["Rh", "4a", 0, 0, 0], ["F", "4c", 0.0468, 0.25, 0.1474], ["F", "8d", 0.1768, 0.0715, 0.6645]], "relaxed_in": "r²SCAN", "starting_structure": "a calculated one from the Alexandria database"}, "values": {"gap_slope_with_pressure_meV_per_GPa": 35.5, "gap_slope_with_log_volume_eV": -2.33, "least_direct_gap_slope_with_log_volume_eV": -2.96, "hydrostatic_bulk_modulus_GPa": 65.7}, "ground_state": {"method": "r²SCAN", "program": "dft", "energy_above_hull_meV_per_atom": 16, "band_gap_eV": 1.23, "magnetic_order": "none"}, "notes_on_the_results": {"notes": ["With 2% less and more volume (steps of 0.02 in ln V), and the shape and atoms relaxed, the pressure changes by +1.37 and −1.25 GPa, which is a bulk modulus of 65.7 GPa. Each 1% of volume changes a by 0.22%, b by 0.29% and c by 0.49%.", "The r²SCAN gap changes by +46 meV when squeezed and by −47 meV when stretched, so dE/d ln V is −2.33 eV and dE/dP is 35.5 meV per GPa.", "The least direct gap changes by +59 meV when squeezed and by −59 meV when stretched, so its dE/d ln V is −2.96 eV and its dE/dP is 45.1 meV per GPa.", "The remaining notes are on the crystal's structure and ground state.", "The crystal lies 16 meV per atom above another structure of this formula, a measured one (COD 2310599) in space group R-3c."]}, "run_times": {"this_property": ["r²SCAN relaxation in a fixed cell, 6 runs (16 atoms, 200 k-points): from 10 s (2 steps) to 18 s (4 steps) on 16 vCPUs (Intel Xeon), summing to 81 s.", "r²SCAN single point with band energies, 3 runs (16 atoms, bands at 43 k-points): from 19 s (72 k-points) to 22 s (75 k-points) on 4 vCPUs (Intel Xeon), summing to 63 s.", "Together these used 26 vCPU-minutes."]}}